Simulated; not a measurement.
{"material": "amorphous B₆₇Si₃₃ oxynitride with 50% N", "nominal_atomic_percent": {"B": 28.73, "N": 28.56, "O": 28.56, "Si": 14.15}, "how_its_cells_were_made": "The learned potential PET-MAD-S 1.6 cooled 6 melts of about 98 atoms (starting temperature 3300 to 4200 K) at 92 to 120 K/ps, with its pressure corrected to DFT's, to 45% of their starting temperature, and then to 300 K in a few ps. VASP, in r²SCAN+rVV10 without spin, then relaxed each glass's atoms and volume at 0 K. Springs kept the hot anions from pairing. So fast a quench leaves more disorder than a real glass has, and the composition may really crystallise or unmix.", "caution": "Some of these results are doubtful; see the notes after them.", "cell": "Number 5 of 6. One cell's values scatter about the glass's.", "atoms_in_the_cell": {"B": 28, "N": 28, "O": 28, "Si": 14}, "structure": {"method": "A learned potential's quench, last relaxed in r²SCAN+rVV10 by our DFT code.", "cubic_cell_side_angstrom": 10.361, "positions_angstrom": {"B": [[5.87, 6.64, 4.14], [4.43, 4.7, 6.68], [0.89, 4.86, 2.1], [5.51, 7.72, 1.06], [4.85, 4.44, 4.05], [7.66, 8.3, 8.15], [6.89, 2.24, 10.19], [6.05, 4.4, 10.03], [1.48, 1.29, 9.25], [1.56, 1.16, 6.96], [7.83, 0.22, 9.22], [5.95, 3.43, 7.91], [3.12, 7.61, 1.72], [6.76, 5.82, 7.35], [10.11, 6.84, 1.17], [3.44, 0.21, 8.24], [3.79, 6.87, 9.91], [0.97, 5.33, 10.12], [10.32, 3.69, 4.05], [6.26, 6.64, 9.42], [7.97, 9.81, 5.91], [1.39, 0.98, 4.52], [2.25, 7.06, 5.57], [1.97, 9.09, 6.84], [5.02, 2.71, 5.68], [8.85, 1.4, 4.37], [2.63, 5.34, 8.23], [10.06, 9.46, 4.46]], "N": [[5.82, 5.43, 3.77], [8.29, 8.75, 6.86], [4.57, 4.02, 5.41], [5.61, 4.86, 7.57], [0.79, 1.31, 0.16], [7.9, 9.15, 9.44], [0.89, 10.09, 3.94], [7.59, 1.59, 3.67], [3.21, 2.32, 1.36], [9.83, 4.95, 4.66], [1.42, 4.84, 8.8], [6.3, 2.17, 1.18], [5.54, 2.37, 7.0], [4.48, 7.96, 2.04], [0.14, 6.09, 2.34], [2.79, 0.66, 9.44], [9.02, 10.35, 4.98], [9.96, 7.97, 4.69], [2.66, 7.92, 6.42], [6.44, 3.22, 9.24], [4.17, 3.73, 3.0], [1.11, 3.83, 3.09], [6.62, 0.02, 5.79], [6.88, 7.07, 8.17], [1.13, 1.99, 8.06], [5.15, 7.26, 10.13], [2.51, 0.06, 7.12], [8.12, 1.35, 10.1]], "O": [[2.06, 7.89, 2.56], [2.83, 7.06, 0.51], [6.84, 5.51, 9.95], [2.55, 10.13, 1.72], [9.97, 6.49, 6.91], [0.09, 6.37, 10.27], [8.11, 10.17, 1.74], [9.1, 2.39, 1.73], [9.77, 2.44, 4.32], [2.36, 1.64, 3.84], [4.97, 4.35, 0.48], [9.4, 8.0, 1.25], [5.79, 7.91, 4.44], [7.68, 5.4, 6.44], [1.77, 6.28, 4.64], [1.05, 1.42, 5.76], [6.82, 7.95, 1.38], [3.12, 4.81, 7.05], [9.77, 3.86, 7.09], [7.29, 0.67, 8.07], [3.49, 9.36, 4.09], [0.58, 9.01, 7.05], [1.41, 4.64, 0.85], [5.01, 1.76, 4.69], [3.43, 6.3, 8.75], [5.74, 10.17, 3.14], [4.78, 10.32, 8.09], [9.79, 3.41, 9.64]], "Si": [[2.43, 0.99, 0.71], [8.08, 8.83, 0.83], [5.94, 0.7, 7.22], [4.76, 3.08, 1.5], [9.8, 8.03, 6.44], [0.39, 3.53, 8.32], [2.19, 9.41, 3.11], [2.63, 2.93, 2.91], [4.88, 8.86, 3.44], [0.17, 6.45, 4.03], [7.74, 1.43, 1.94], [6.25, 0.79, 4.32], [9.28, 5.15, 6.27], [9.64, 2.1, 0.23]]}}, "density": {"method": "The volume that VASP's r²SCAN+rVV10 gave after the learned potential's quench.", "known_error": "It was 4% from the measured density (root mean square) in 45 oxide glasses and dense films.", "g_per_cm3": 2.29}, "thermal_conductivity": {"method": "Calculated by the harmonic theory of Allen and Feldman, in r²SCAN+rVV10 without spin, by our plane-wave PAW DFT code. That relaxed the cell's atoms again at its volume, to 0.003 eV/Å, and found its force constants by perturbation theory, at 500 eV and Γ. They were interpolated to 4×4×4 wavevectors, with the long-ranged forces of the Born charges. A mode's diffusivity sums its couplings to the others by the heat flux, and we gave that sum's delta function a Gaussian's standard deviation of 2.1 meV, which is four spacings of the lower half of the modes. The modes have Bose–Einstein statistics, and the structure is frozen at every temperature. Anharmonicity, the long free paths of sound waves, any electrons' heat and a film's interfaces are left out.", "known_error": "It usually reads low, and it failed its check on films. For about 55 bulk oxide glasses at room temperature, it gave a median 0.8 of the measured value, and 0.65 to 1.1 for eight in ten. About a quarter of those were measured as diffusivities, which we multiplied by our own heat capacities. For 19 oxide and nitride films the median was 0.8 too, but that range was 0.5 to 1.6, and it predicted the changes between one laboratory's films no better than assuming none. In–Zn and In–Ga–Zn oxides read 0.45 to 0.75, and no oxide of Hf or Zr could be checked. Other temperatures are nearly unchecked, and the cold values can be much lower still, as Si₃N₄'s was at 100 K.", "at_300_k_w_per_m_k": 0.978, "along_x_y_and_z_at_300_k_w_per_m_k": [0.854, 0.957, 1.12], "by_temperature_w_per_m_k": {"100 K": 0.384, "150 K": 0.581, "200 K": 0.742, "250 K": 0.872, "300 K": 0.978, "400 K": 1.14, "500 K": 1.24, "600 K": 1.32}}, "dielectric_response": {"method": "Perturbation theory in r²SCAN+rVV10 by our DFT code, on a shifted 2×2×2 mesh, with the ions' part from the harmonic modes at Γ. One soft mode can dominate that part in a cell.", "known_error": "These weren't themselves checked against measurements. In 356 oxide cells both constants were a median 2% above those of a method in VASP, whose static constant erred by about 25% against measured oxides. That one was 1.6 to 1.8 times too high for five of nine films with much La or Zr, and only 0.4 to 0.6 of the four highest measured constants, those of Nb₂O₅, SrTa₂O₆, LaLuO₃ and a bismuth borate.", "electronic_dielectric_constant": 2.92, "static_dielectric_constant": 5.12, "mean_born_charges_e": {"B": 2.11, "N": -2.02, "O": -1.74, "Si": 3.31}}, "notes_on_the_results": {"caution": ["In this cell, as last relaxed in r²SCAN+rVV10 by our DFT code, boron has only two neighbours within 2 Å at 2 of 28 sites. The learned potential's fast quench often leaves such atoms, which a real glass needn't have. In r²SCAN+rVV10, cells with them typically have a harmonic mode at 1,800 to 2,100 cm⁻¹, which cells without them lack."]}, "run_times": ["r²SCAN+rVV10 relaxation, perturbation theory with a field and Allen–Feldman sums in our DFT code (98 atoms): 325 s on 16 vCPUs (AMD EPYC)."]}